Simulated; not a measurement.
{"formula": "Ti8Nb6Al", "space_group": "R-3", "property": "magnetic moments under pressure", "method": {"name": "r²SCAN, from cells of slightly less and more volume with the shape and atoms relaxed, at 0 K", "program": "dft", "known_error": "In our tests of r²SCAN on three strongly magnetic metals, the net moment's fall with pressure was within 12% of the measured one in two of them, but three times too small in YFe₂, and in 29 crystals whose d ln m/d ln V was 1 or more, another meta-GGA found no magnetic order in half, and typically differed by a factor of two in the rest."}, "caution": "The crystal's structure or ground state is in some doubt; see the notes after the results.", "structure": {"cell": {"a": 7.387, "c": 16.62}, "sites": [["Ti", "6c", 0, 0, 0.4197], ["Ti", "18f", 0.0549, 0.2602, 0.1298], ["Nb", "18f", 0.0101, 0.7674, 0.7086], ["Al", "3a", 0, 0, 0]], "relaxed_in": "r²SCAN", "starting_structure": "a calculated one from the Alexandria database"}, "values": {"log_moment_slope_with_log_volume": null, "hydrostatic_bulk_modulus_GPa": 123}, "ground_state": {"method": "r²SCAN", "program": "dft", "energy_above_hull_meV_per_atom": 78, "magnetic_order": "antiferromagnetic", "kind_of_order_is_decided_in_this_method": false}, "notes_on_the_results": {"notes": ["With 2% less and more volume (steps of 0.02 in ln V), and the shape and atoms relaxed, in the same magnetic order, the pressure changes by +2.58 and −2.33 GPa, which is a bulk modulus of 123 GPa. Each 1% of volume changes a by 0.27% and c by 0.47%.", "The moments are lost when squeezed, so no slope is given. From the squeezed cell to the stretched one, the integral of the spin density's size is 0.000, 0.174 and 0.278 μB per atom.", "The remaining notes are on the crystal's structure and ground state.", "The magnetic order is undecided, since the lowest states are too close to rank with confidence. Only some starts reach its moments, and DFT often gives such a metal moments that the real one lacks, so this one's may not be real."]}, "run_times": {"this_property": ["r²SCAN relaxation in a fixed cell, 9 runs (30 atoms, 196 k-points, spin-polarised): from 68 s (2 steps) to 3.9 min (3 steps) on 16 vCPUs (Intel Xeon), summing to 22 min."]}}